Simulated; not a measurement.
{"formula": "ZrCoSi", "space_group": "Pnma", "property": "surface energy and work function", "of": {"face": "(1 0 0)", "terminations": ["2 Zr, with Co at 0.96 Å beneath it as cut", "Co, with Si at 0.42 Å beneath it as cut"]}, "method": {"name": "r²SCAN on a slab", "program": "dft", "known_error": "In our r²SCAN tests on four faces of Fe and Ni, work functions were 0.25 to 1.0 eV too low, and Fe's mean surface energy matched measurement; other magnets' are untested."}, "notes": ["The surface stress is rough: in our test on one face of a metal, it went from 0.8 to 1.9 N/m with the mesh and the thickness.", "The moments are sizes, for each element's outermost atoms, however deep those lie. Each is within a sphere whose radius is about 0.4 of its atom's shortest bond, so a change in that bond at the face changes the value by that alone.", "The cut breaks 21.8 Zr–Co (2.75 to 3.12 Å), 18.2 Zr–Si (2.76 to 2.80 Å), 7.3 Co–Si (2.36 Å) and 7.3 Zr–Zr (3.31 Å) bonds per nm², for the two new faces together.", "The slab's two sides differ, so its energy and stress are their means, and any pair of numbers is in the order of the terminations.", "The slab is bare and stoichiometric. A learned potential (PET-OMat) chose its cut and starting positions, from which r²SCAN relaxed it, with its middle held. A reconstruction may have been missed, and no other thickness was tried.", "The remaining notes are on the crystal's structure and ground state.", "r²SCAN can give a metal moments that are too large, or that the real one lacks, and can choose the wrong order."], "caution": "Some of these results are doubtful; see the notes after them.", "values": {"mean_surface_energy_J_per_m2": 2.42, "work_function_eV": [3.27, 4.84], "mean_tensile_surface_stress_averaged_over_directions_N_per_m": 2.1, "outer_atoms_move_out_from_slab_middle_A": [{"Zr": -0.14}, {"Co": -0.34}], "moment_within_spheres_of_topmost_atoms_μB": [{"Co": 0.5}, {"Co": 1.66}], "their_moment_within_spheres_in_the_crystal_μB": [{"Co": 0.84}, {"Co": 0.84}]}, "structure": {"cell": {"a": 6.448, "b": 3.896, "c": 7.056}, "sites": [["Zr", "4c", 0.0013, 0.25, 0.1955], ["Co", "4c", 0.1495, 0.25, 0.5657], ["Si", "4c", 0.2855, 0.25, 0.8948]], "relaxed_in": "r²SCAN", "starting_structure": "a calculated one from the Materials Project", "slab": {"atoms": 24, "thickness_A": 12.9, "surface_cell": {"a": 3.9, "b": 7.06, "gamma": 90.0}}}, "ground_state": {"method": "r²SCAN", "program": "dft", "energy_above_hull_meV_per_atom": 0, "magnetic_order": "ferromagnetic", "kind_of_order_is_decided_in_this_method": false}, "notes_on_the_results": {"notes": ["Those differ slightly, which adds to the error of any difference between the runs, and can by itself fail a check.", "The slab was started in the crystal's magnetic order, and no other was tried, but the spins of some Co atoms near a face turned over.", "Another cut of this face gives 2.41 J/m².", "The remaining notes are on the crystal's structure and ground state.", "The magnetic order is undecided, since the lowest states are too close to rank with confidence."]}, "run_times": {"this_property": ["The learned potential PET-OMat, first guess at the structure, which DFT may not use (12 atoms): 11 s on 4 vCPUs (AMD EPYC).", "The learned potential PET-OMat, screening and relaxations of candidate slabs, 3 runs (at most 96 atoms): from 60 s (1 face) to 3.5 min (14 faces) on 16 vCPUs (AMD EPYC), summing to 5.6 min.", "r²SCAN relaxation in a fixed cell, 3 runs (spin-polarised, cell with vacuum): from 92 s (24 atoms, 60 k-points, 5 steps) to 2.4 min (36 atoms, 40 k-points, 5 steps) on 16 vCPUs (AMD EPYC), summing to 5.7 min.", "r²SCAN single point, 7 runs (spin-polarised): from 37 s (12 atoms, 1,232 k-points) to 2.8 min (36 atoms, 84 k-points, cell with vacuum) on 16 vCPUs (AMD EPYC), summing to 10 min.", "r²SCAN relaxation in a fixed cell (24 atoms, 60 k-points, spin-polarised, cell with vacuum, 8 steps): 20 min on 16 vCPUs (AMD EPYC).", "Together these used 11 vCPU-hours.", "These runs were for 4 cuts of its faces together."]}}